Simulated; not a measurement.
{"formula": "Ti2CoIr2CuAl2", "space_group": "P-4m2", "property": "magnetic moments under pressure", "method": {"name": "r²SCAN, from cells of slightly less and more volume with the shape and atoms relaxed, at 0 K", "program": "dft", "known_error": "In our tests of r²SCAN on three strongly magnetic metals, the net moment's fall with pressure was within 12% of the measured one in two of them, but three times too small in YFe₂, and in 29 crystals whose d ln m/d ln V was 1 or more, another meta-GGA found no magnetic order in half, and typically differed by a factor of two in the rest."}, "notes": ["The values leave out spin–orbit coupling.", "The remaining notes are on the crystal's structure and ground state.", "r²SCAN puts the magnetic metals Cr, Fe and Co too low in energy beside many of their compounds, so one that has been made can seem unstable, most of all where that element is among its competing phases.", "r²SCAN can give a metal moments that are too large, or that the real one lacks, and can choose the wrong order."], "structure": {"cell": {"a": 4.262, "c": 6.035}, "sites": [["Ti", "2g", 0, 0.5, 0.2461], ["Co", "1a", 0, 0, 0], ["Ir", "1b", 0.5, 0.5, 0], ["Ir", "1d", 0, 0, 0.5], ["Cu", "1c", 0.5, 0.5, 0.5], ["Al", "2g", 0, 0.5, 0.7511]], "relaxed_in": "r²SCAN", "starting_structure": "a calculated one from the Open Quantum Materials Database"}, "values": {"log_moment_slope_with_log_volume": 1.13, "hydrostatic_bulk_modulus_GPa": 200}, "ground_state": {"method": "r²SCAN", "program": "dft", "energy_above_hull_meV_per_atom": 4, "magnetic_order": "antiferromagnetic"}, "notes_on_the_results": {"notes": ["With 2% less and more volume (steps of 0.02 in ln V), and the shape and atoms relaxed, in the same magnetic order, the pressure changes by +4.18 and −3.83 GPa, which is a bulk modulus of 200 GPa. Each 1% of volume changes a by 0.32% and c by 0.35%.", "The integral of the spin density's size, which is 0.25 μB per atom, changes by −2.27% when squeezed and by +2.23% when stretched, so d ln m/d ln V is 1.13."]}, "run_times": {"this_property": ["r²SCAN relaxation in a fixed cell, 5 runs (16 atoms, 392 k-points, spin-polarised): from 23 s (1 step) to 61 s (3 steps) on 16 vCPUs (AMD EPYC), summing to 3.4 min."]}}